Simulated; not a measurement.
{"formula": "Cs2CeSm2S6", "space_group": "C2/m", "property": "orbital make-up of the electronic states", "method": {"name": "r²SCAN+rVV10, with Löwdin's projections of the states", "program": "our DFT code", "known_error": "In our tests on 61 crystals, our DFT code and VASP agreed within 0.05 eV on a centre and 1 point on a share nine times in ten, but another choice of orbitals often changes a share by 10 to 60% of itself, and typically moves a centre by 0.1 eV, or by 0.3 for an early metal's d and 0.7 for a metal's p."}, "notes": ["Our DFT code projects the states on free atoms' orbitals, made orthogonal by Löwdin's method, and our own script averages over energy, so counts and shares are approximate.", "A shell's centre is the mean energy of the middle 80% of its filled states, over all its element's atoms, and its marks are the means around their 10% and 90% points. Its count includes its share of the bonds, so a formally empty shell has one too.", "Energies are from the valence-band top, and states are counted down to −12 eV, or −17 for Cs 5p, Ce 5d, Sm 5d and S 3p. A shell may have gaps between its marks, so its centre is a mean and needn't be a level. Weight in a distant band can pull a mark far out, and the centre too.", "The shares of the highest filled and the lowest empty state are means over any states that are degenerate with them. Those within 0.3 eV can differ, since a flatter band nearby can outweigh that state.", "The rest of the states lies in shells that aren't named, such as most elements' outer s, or in no orbital, as between the atoms. Most metals' empty p shells aren't projected on, so their neighbours' counts and shares take in part of that weight.", "The empty d shell of Cs isn't projected on, so the other atoms' shares take in part of that weight.", "The d shells of Ce and Sm are wide enough to take in part of the neighbours' states, so their weight in the filled states can be too high.", "These states are calculated without spin–orbit coupling, which would split Ce 4f and Cs 5p.", "The remaining notes are on the crystal's structure and ground state.", "Sm is calculated as trivalent, with its 4f electrons held in the core, so their moment and levels are left out. Its PAW file is pslibrary's, regenerated with an added f projector that was set by agreement with VASP.", "r²SCAN leaves the 4f electron of trivalent Ce at the Fermi level, which can make an insulator a metal. A partly filled 4f shell has several states in r²SCAN, and a calculation can end in one that is up to 0.1 eV per atom above the lowest. Sm's empty 4f level may really lie below the conduction band, and narrow the gap.", "The gap in r²SCAN+rVV10 is typically 20 to 30% too narrow, by our tests."], "caution": "The crystal's structure or ground state is in some doubt; see the notes after the results.", "values": {"filled_shells": {"Cs 5p": {"electrons_per_atom": 6.0, "centre_eV": -7.48, "lower_mark_eV": -7.9, "upper_mark_eV": -7.2}, "Ce 5d": {"electrons_per_atom": 2.1, "centre_eV": null, "lower_mark_eV": null, "upper_mark_eV": -1.0}, "Ce 4f": {"electrons_per_atom": 1.0, "centre_eV": -0.49, "lower_mark_eV": -1.3, "upper_mark_eV": -0.2}, "Sm 5d": {"electrons_per_atom": 1.8, "centre_eV": null, "lower_mark_eV": null, "upper_mark_eV": -0.8}, "S 3p": {"electrons_per_atom": 4.8, "centre_eV": -1.15, "lower_mark_eV": -2.1, "upper_mark_eV": -0.3}}, "shares_within_0.3_eV_of_the_valence_band_top_percent": {"S 3p": 87, "Ce 4f": 8, "Sm 5d": 1, "the rest": 3}, "shares_within_0.3_eV_of_the_conduction_band_bottom_percent": {"Ce 4f": 96, "S 3p": 2, "Sm 5d": 1, "the rest": 1}, "shares_of_the_highest_filled_state_percent": {"S 3p": 97, "the rest": 2}, "shares_of_the_lowest_empty_state_percent": {"Ce 4f": 99, "Sm 5d": 1}}, "structure": {"cell": {"a": 7.092, "b": 12.26, "c": 8.506, "beta": 106.42}, "sites": [["Cs", "4g", 0, 0.1691, 0], ["Ce", "2c", 0, 0, 0.5], ["Sm", "4h", 0, 0.3338, 0.5], ["S", "4i", 0.2631, 0, 0.3195], ["S", "8j", 0.2237, 0.1636, 0.6806]], "relaxed_in": "r²SCAN+rVV10", "starting_structure": "a calculated one from the Alexandria database"}, "ground_state": {"method": "r²SCAN+rVV10", "program": "our DFT code", "energy_above_hull_meV_per_atom": 25, "magnetic_order_without_the_4f_moments_of_Sm": "none"}, "notes_on_the_results": {"notes": ["Part of Ce 5d lies far down, among the s bands, which pull its lower mark down to −11.0 eV, and can pull its centre too, which comes out at −2.84 eV, so neither is given as a value.", "Part of Sm 5d lies far down, among the s bands, which pull its lower mark down to −10.7 eV, and can pull its centre too, which comes out at −2.43 eV, so neither is given as a value.", "The highest energy at which Cs 5p holds most of the states is −7.20 eV, and the next band begins 4.50 eV above that.", "The remaining notes are on the crystal's structure and ground state.", "Its Ce comes out tetravalent, with no moment, which is doubtful in a compound without N, O, F or Cl: in our tests Ce was trivalent in all 30 such compounds that had a gap and a measured structure, though most of their formulas ask for that. So the real crystal, if it exists, may have moments on Ce, and then a narrower gap or none, whatever the method's usual error."]}, "run_times": {"this_property": ["Our DFT code, r²SCAN+rVV10 single point with density of states (11 atoms, 75 k-points, 700-point k-mesh for the density of states): 45 s on 16 vCPUs (Intel Xeon)."]}}